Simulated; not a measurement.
{"formula": "DyOs2", "space_group": "P6_3/mmc", "property": "plasma frequency and Fermi velocity", "method": {"name": "r²SCAN", "program": "Our DFT code and BoltzTraP2 26.3.1", "known_error": "In our tests on 28 metals, its plasma frequencies missed the measured ones by 13% in the median and were mostly too high, most of all in the magnets Fe and FeSn, at 1.7 and 2.6 times the measured."}, "notes": ["BoltzTraP2 interpolated the bands from 216 irreducible k-points. The sums over the Fermi surface are at 300 K, without spin–orbit coupling. The plasma frequency is Drude's, unscreened. All electrons are taken to have one mean free path λ, which isn't calculated. Correlations that make electrons heavier are left out.", "The remaining notes are on the crystal's structure and ground state.", "Dy is calculated as trivalent, with its 4f electrons held in the core, so their moment and levels are left out. Its PAW file is pslibrary's, regenerated with an added f projector that was set by agreement with VASP.", "The ground state's values with spin–orbit coupling are our DFT code's without it, plus the changes that VASP finds in r²SCAN, since our DFT code can't add it with our PAW files that hold 4f electrons in the core."], "structure": {"cell": {"a": 5.261, "c": 8.897}, "sites": [["Dy", "4f", "1/3", "2/3", 0.0656], ["Os", "2a", 0, 0, 0], ["Os", "6h", 0.8289, 0.6578, 0.25]], "relaxed_in": "r²SCAN", "starting_structure": "a calculated one from the Materials Project"}, "values": {"plasma_frequency_eV": 4.03, "rms_fermi_velocity_1e5_m_per_s": 3.26, "resistivity_times_mean_free_path_1e-16_ohm_m2": 10.6, "lowest_plasma_frequency_eV": 3.78, "highest_plasma_frequency_eV": 4.5, "resistivity_times_mean_free_path_along_best_axis_1e-16_ohm_m2": 8.17, "resistivity_times_mean_free_path_along_worst_axis_1e-16_ohm_m2": 12.4}, "ground_state": {"method": "r²SCAN", "program": "our DFT code", "energy_above_hull_meV_per_atom": 0, "magnetic_order_without_4f_moments": "none"}, "notes_on_the_results": {"notes": ["The plasma frequency is 3.78 eV in the ab plane and 4.50 along c, with a root mean square of 4.03. On their own k-mesh, these sums have 1.04 states per eV and atom at the Fermi level.", "The resistivity times λ is 12.4 × 10⁻¹⁶ Ω m² in the ab plane and 8.17 along c, with a harmonic mean of 10.6."]}, "run_times": {"this_property": ["Our DFT code, r²SCAN single point with band energies (12 atoms, 320 k-points, bands at 48 k-points): 16 s on 4 vCPUs (AMD EPYC).", "Our DFT code, r²SCAN single point with band energies, 4 runs (12 atoms, 320 k-points): from 12 s (bands at 105 k-points) to 27 s (bands at 320 k-points) on 16 vCPUs (AMD EPYC), summing to 74 s.", "BoltzTraP2, band interpolation and Boltzmann transport, 3 runs (12 atoms, 15 bands): from 3 s (48 irreducible k-points) to 4 s (216 irreducible k-points) on 4 vCPUs (AMD EPYC), summing to 11 s.", "Together these used 22 vCPU-minutes."]}}